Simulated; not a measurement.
{"material": "amorphous Ta₀.₉Nb₀.₁O₂.₅ on 4H-SiC", "family": "amorphous insulators on GaN and silicon carbide", "design": {"channel": "4H-SiC", "host": "Ta", "guest": "Nb", "share": 0.1, "nitrogen": 0}, "what": "one periodic stack of amorphous Ta₀.₉Nb₀.₁O₂.₅ and 4H-SiC(0001), with two interfaces", "formula": "Nb3Ta23C120H24O77Si120", "method": "Quenched from the melt with the learned potential PET-MAD, and partly relaxed in r²SCAN with the channel's inner planes held. The barriers use this stack's line-up, HSE06 edges for the channel, and dielectric-dependent PBE0 edges for the vibrating glass. The channel is two mirrored halves, whose backs are capped with hydrogen and face each other across a gap.", "check_against_measurements": {"summary": "Barriers for holes were compared with 18 photoemission values from three groups, mostly of simple oxides on GaN. A change of insulator within one group's values was 0.63 eV off, against 1.03 eV for predicting no change, but among the metal oxides alone it was hardly better than predicting no change. Barriers for electrons failed the same check (1.6 eV off, no better than no change), and oxynitrides, the interface's own dipole and the other properties are unchecked.", "properties": {"barrier for holes": {"bar": "missed, with an error in a change of 0.63 eV, where 0.5 was allowed and predicting no change gives 1.03", "least_change_taken_as_resolved": "0.65 eV"}}, "failed": {"barrier for electrons": "an error in a change of 1.63 eV, against a bar of 0.50 and 1.60 for predicting no change"}}, "known_limit": "Against 12 measured cases on GaN and SiC, ten of this method's conduction edges were within about 0.8 eV, as often high as low. MgO's was about 3 eV too low, and that of an oxide of Al and Ti 1.5 eV too high. So a change in the barrier for electrons between insulators was no better than predicting none.", "caveats": ["By our own rule, a cell is partly crystallised if its cations' strongest Bragg peak is over half a perfect crystal's. Glassy ones have 0.15 to 0.4 of it, and some lie between.", "The hybrid's gaps of these glasses can miss those of real films by about 2 eV either way. Silica's is 9.9 eV against a measured 8.9 (Afanas'ev and Stesmans, 2000), and MgO's barriers on GaN are 2.3 eV for holes and 0.1 for electrons, against a measured 1.2 and 2.8 (Supardan and colleagues, 2019)."], "quench_ps": 13.8, "partly_crystallised": false, "strongest_bragg_peak_of_the_cations": 0.328, "barriers_ev": {"electrons": 0.358, "holes": 1.955}, "r2scan_gap_at_one_k_point_ev": 2.241, "largest_force_left_ev_angstrom": 0.086, "structure_from_learned_potential": {"lattice_angstrom": [[9.228, 5.328, 0.0], [-9.228, 5.328, 0.0], [0.0, 0.0, 45.371]], "sites_fractional": [["Si", 0.0012, 0.5043, 0.6016], ["Si", 0.1705, 0.8302, 0.6065], ["Si", 0.0012, 0.0126, 0.6073], ["Si", 0.1721, 0.3384, 0.6027], ["Si", 0.334, 0.669, 0.6047], ["Si", 0.3353, 0.1705, 0.604], ["Si", 0.4998, 0.5028, 0.6035], ["Si", 0.6653, 0.8347, 0.6044], ["Si", 0.5009, 0.0063, 0.6047], ["Si", 0.6701, 0.3399, 0.6021], ["Si", 0.8373, 0.6729, 0.6051], ["Si", 0.8363, 0.173, 0.6042], ["C", 0.17, 0.6687, 0.5892], ["C", 0.3333, 0.002, 0.5912], ["C", 0.1692, 0.1699, 0.5902], ["C", 0.3362, 0.5057, 0.5895], ["C", 0.4994, 0.8375, 0.5913], ["C", 0.5012, 0.3366, 0.5897], ["C", 0.6687, 0.6692, 0.5907], ["C", 0.8323, 0.0026, 0.5911], ["C", 0.6684, 0.1707, 0.5903], ["C", 0.8345, 0.5059, 0.5896], ["C", 0.0047, 0.8413, 0.5932], ["C", 0.0031, 0.3364, 0.5896], ["Si", 0.1678, 0.6673, 0.5483], ["Si", 0.3327, 0.9999, 0.5491], ["Si", 0.1667, 0.1664, 0.5487], ["Si", 0.3335, 0.5012, 0.5482], ["Si", 0.4995, 0.8341, 0.549], ["Si", 0.4998, 0.3338, 0.5482], ["Si", 0.6673, 0.6671, 0.5488], ["Si", 0.8332, 0.0002, 0.5492], ["Si", 0.6668, 0.1668, 0.5485], ["Si", 0.8334, 0.5014, 0.5481], ["Si", 0.0012, 0.8354, 0.55], ["Si", 0.0006, 0.3336, 0.5483], ["C", 0.1667, 0.5, 0.5348], ["C", 0.3333, 0.8333, 0.5348], ["C", 0.1667, 1.0, 0.5348], ["C", 0.3333, 0.3333, 0.5348], ["C", 0.5, 0.6667, 0.5348], ["C", 0.5, 0.1667, 0.5348], ["C", 0.6667, 0.5, 0.5348], ["C", 0.8333, 0.8333, 0.5348], ["C", 0.6667, 1.0, 0.5348], ["C", 0.8333, 0.3333, 0.5348], ["C", 0.0, 0.6667, 0.5348], ["C", 0.0, 0.1667, 0.5348], ["Si", 0.1667, 0.5, 0.493], ["Si", 0.3333, 0.8333, 0.493], ["Si", 0.1667, 1.0, 0.493], ["Si", 0.3333, 0.3333, 0.493], ["Si", 0.5, 0.6667, 0.493], ["Si", 0.5, 0.1667, 0.493], ["Si", 0.6667, 0.5, 0.493], ["Si", 0.8333, 0.8333, 0.493], ["Si", 0.6667, 1.0, 0.493], ["Si", 0.8333, 0.3333, 0.493], ["Si", 0.0, 0.6667, 0.493], ["Si", 0.0, 0.1667, 0.493], ["C", 0.1667, 0.6667, 0.4791], ["C", 0.3333, 0.0, 0.4791], ["C", 0.1667, 0.1667, 0.4791], ["C", 0.3333, 0.5, 0.4791], ["C", 0.5, 0.8333, 0.4791], ["C", 0.5, 0.3333, 0.4791], ["C", 0.6667, 0.6667, 0.4791], ["C", 0.8333, 0.0, 0.4791], ["C", 0.6667, 0.1667, 0.4791], ["C", 0.8333, 0.5, 0.4791], ["C", 0.0, 0.8333, 0.4791], ["C", 0.0, 0.3333, 0.4791], ["Si", 0.1667, 0.6667, 0.4375], ["Si", 0.3333, 0.0, 0.4375], ["Si", 0.1667, 0.1667, 0.4375], ["Si", 0.3333, 0.5, 0.4375], ["Si", 0.5, 0.8333, 0.4375], ["Si", 0.5, 0.3333, 0.4375], ["Si", 0.6667, 0.6667, 0.4375], ["Si", 0.8333, 0.0, 0.4375], ["Si", 0.6667, 0.1667, 0.4375], ["Si", 0.8333, 0.5, 0.4375], ["Si", 0.0, 0.8333, 0.4375], ["Si", 0.0, 0.3333, 0.4375], ["C", 1.0, 0.5, 0.4238], ["C", 0.1667, 0.8333, 0.4238], ["C", 0.0, 0.0, 0.4238], ["C", 0.1667, 0.3333, 0.4238], ["C", 0.3333, 0.6667, 0.4238], ["C", 0.3333, 0.1667, 0.4238], ["C", 0.5, 0.5, 0.4238], ["C", 0.6667, 0.8333, 0.4238], ["C", 0.5, 1.0, 0.4238], ["C", 0.6667, 0.3333, 0.4238], ["C", 0.8333, 0.6667, 0.4238], ["C", 0.8333, 0.1667, 0.4238], ["Si", 1.0, 0.5, 0.382], ["Si", 0.1667, 0.8333, 0.382], ["Si", 0.0, 0.0, 0.382], ["Si", 0.1667, 0.3333, 0.382], ["Si", 0.3333, 0.6667, 0.382], ["Si", 0.3333, 0.1667, 0.382], ["Si", 0.5, 0.5, 0.382], ["Si", 0.6667, 0.8333, 0.382], ["Si", 0.5, 1.0, 0.382], ["Si", 0.6667, 0.3333, 0.382], ["Si", 0.8333, 0.6667, 0.382], ["Si", 0.8333, 0.1667, 0.382], ["C", 0.1667, 0.6667, 0.3681], ["C", 0.3333, 0.0, 0.3681], ["C", 0.1667, 0.1667, 0.3681], ["C", 0.3333, 0.5, 0.3681], ["C", 0.5, 0.8333, 0.3681], ["C", 0.5, 0.3333, 0.3681], ["C", 0.6667, 0.6667, 0.3681], ["C", 0.8333, 0.0, 0.3681], ["C", 0.6667, 0.1667, 0.3681], ["C", 0.8333, 0.5, 0.3681], ["C", 0.0, 0.8333, 0.3681], ["C", 0.0, 0.3333, 0.3681], ["H", 0.1667, 0.6667, 0.3445], ["H", 0.3333, 0.0, 0.3445], ["H", 0.1667, 0.1667, 0.3445], ["H", 0.3333, 0.5, 0.3445], ["H", 0.5, 0.8333, 0.3445], ["H", 0.5, 0.3333, 0.3445], ["H", 0.6667, 0.6667, 0.3445], ["H", 0.8333, 0.0, 0.3445], ["H", 0.6667, 0.1667, 0.3445], ["H", 0.8333, 0.5, 0.3445], ["H", 0.0, 0.8333, 0.3445], ["H", 0.0, 0.3333, 0.3445], ["Si", 0.001, 0.5037, 0.0002], ["Si", 0.171, 0.8399, 0.9994], ["Si", 0.9969, 0.9992, 0.001], ["Si", 0.1655, 0.3336, 0.9995], ["Si", 0.3381, 0.6734, 0.9978], ["Si", 0.3302, 0.1676, 0.0008], ["Si", 0.5, 0.4993, 0.001], ["Si", 0.6625, 0.8291, 0.9992], ["Si", 0.5006, 0.0027, 0.0012], ["Si", 0.6691, 0.3335, 0.0005], ["Si", 0.8316, 0.6644, 0.9999], ["Si", 0.8304, 0.1677, 0.0], ["C", 0.1701, 0.6708, 0.0127], ["C", 0.3346, 0.0037, 0.0147], ["C", 0.164, 0.1672, 0.0144], ["C", 0.3325, 0.5022, 0.0124], ["C", 0.5009, 0.8353, 0.0139], ["C", 0.4997, 0.3325, 0.0138], ["C", 0.667, 0.6665, 0.0142], ["C", 0.8299, 0.9987, 0.0131], ["C", 0.6664, 0.1675, 0.015], ["C", 0.8338, 0.5012, 0.0144], ["C", 0.9993, 0.8327, 0.013], ["C", 0.0, 0.3348, 0.0132], ["Si", 0.1679, 0.6677, 0.0548], ["Si", 0.3336, 0.0006, 0.0558], ["Si", 0.1662, 0.1669, 0.0557], ["Si", 0.3328, 0.5007, 0.0549], ["Si", 0.5001, 0.8334, 0.0554], ["Si", 0.5, 0.3329, 0.0555], ["Si", 0.667, 0.6668, 0.0555], ["Si", 0.8322, 0.9996, 0.0552], ["Si", 0.6666, 0.1668, 0.0559], ["Si", 0.8333, 0.5002, 0.0557], ["Si", 0.9998, 0.8329, 0.0552], ["Si", 0.0, 0.3335, 0.0552], ["C", 0.1667, 0.5, 0.0692], ["C", 0.3333, 0.8333, 0.0692], ["C", 0.1667, 1.0, 0.0692], ["C", 0.3333, 0.3333, 0.0692], ["C", 0.5, 0.6667, 0.0692], ["C", 0.5, 0.1667, 0.0692], ["C", 0.6667, 0.5, 0.0692], ["C", 0.8333, 0.8333, 0.0692], ["C", 0.6667, 1.0, 0.0692], ["C", 0.8333, 0.3333, 0.0692], ["C", 0.0, 0.6667, 0.0692], ["C", 0.0, 0.1667, 0.0692], ["Si", 0.1667, 0.5, 0.111], ["Si", 0.3333, 0.8333, 0.111], ["Si", 0.1667, 1.0, 0.111], ["Si", 0.3333, 0.3333, 0.111], ["Si", 0.5, 0.6667, 0.111], ["Si", 0.5, 0.1667, 0.111], ["Si", 0.6667, 0.5, 0.111], ["Si", 0.8333, 0.8333, 0.111], ["Si", 0.6667, 1.0, 0.111], ["Si", 0.8333, 0.3333, 0.111], ["Si", 0.0, 0.6667, 0.111], ["Si", 0.0, 0.1667, 0.111], ["C", 0.1667, 0.6667, 0.1249], ["C", 0.3333, 0.0, 0.1249], ["C", 0.1667, 0.1667, 0.1249], ["C", 0.3333, 0.5, 0.1249], ["C", 0.5, 0.8333, 0.1249], ["C", 0.5, 0.3333, 0.1249], ["C", 0.6667, 0.6667, 0.1249], ["C", 0.8333, 0.0, 0.1249], ["C", 0.6667, 0.1667, 0.1249], ["C", 0.8333, 0.5, 0.1249], ["C", 0.0, 0.8333, 0.1249], ["C", 0.0, 0.3333, 0.1249], ["Si", 0.1667, 0.6667, 0.1665], ["Si", 0.3333, 0.0, 0.1665], ["Si", 0.1667, 0.1667, 0.1665], ["Si", 0.3333, 0.5, 0.1665], ["Si", 0.5, 0.8333, 0.1665], ["Si", 0.5, 0.3333, 0.1665], ["Si", 0.6667, 0.6667, 0.1665], ["Si", 0.8333, 0.0, 0.1665], ["Si", 0.6667, 0.1667, 0.1665], ["Si", 0.8333, 0.5, 0.1665], ["Si", 0.0, 0.8333, 0.1665], ["Si", 0.0, 0.3333, 0.1665], ["C", 1.0, 0.5, 0.1802], ["C", 0.1667, 0.8333, 0.1802], ["C", 0.0, 0.0, 0.1802], ["C", 0.1667, 0.3333, 0.1802], ["C", 0.3333, 0.6667, 0.1802], ["C", 0.3333, 0.1667, 0.1802], ["C", 0.5, 0.5, 0.1802], ["C", 0.6667, 0.8333, 0.1802], ["C", 0.5, 1.0, 0.1802], ["C", 0.6667, 0.3333, 0.1802], ["C", 0.8333, 0.6667, 0.1802], ["C", 0.8333, 0.1667, 0.1802], ["Si", 1.0, 0.5, 0.222], ["Si", 0.1667, 0.8333, 0.222], ["Si", 0.0, 0.0, 0.222], ["Si", 0.1667, 0.3333, 0.222], ["Si", 0.3333, 0.6667, 0.222], ["Si", 0.3333, 0.1667, 0.222], ["Si", 0.5, 0.5, 0.222], ["Si", 0.6667, 0.8333, 0.222], ["Si", 0.5, 1.0, 0.222], ["Si", 0.6667, 0.3333, 0.222], ["Si", 0.8333, 0.6667, 0.222], ["Si", 0.8333, 0.1667, 0.222], ["C", 0.1667, 0.6667, 0.2359], ["C", 0.3333, 0.0, 0.2359], ["C", 0.1667, 0.1667, 0.2359], ["C", 0.3333, 0.5, 0.2359], ["C", 0.5, 0.8333, 0.2359], ["C", 0.5, 0.3333, 0.2359], ["C", 0.6667, 0.6667, 0.2359], ["C", 0.8333, 0.0, 0.2359], ["C", 0.6667, 0.1667, 0.2359], ["C", 0.8333, 0.5, 0.2359], ["C", 0.0, 0.8333, 0.2359], ["C", 0.0, 0.3333, 0.2359], ["H", 0.1667, 0.6667, 0.2595], ["H", 0.3333, 0.0, 0.2595], ["H", 0.1667, 0.1667, 0.2595], ["H", 0.3333, 0.5, 0.2595], ["H", 0.5, 0.8333, 0.2595], ["H", 0.5, 0.3333, 0.2595], ["H", 0.6667, 0.6667, 0.2595], ["H", 0.8333, 0.0, 0.2595], ["H", 0.6667, 0.1667, 0.2595], ["H", 0.8333, 0.5, 0.2595], ["H", 0.0, 0.8333, 0.2595], ["H", 0.0, 0.3333, 0.2595], ["Ta", 0.5257, 0.6939, 0.672], ["O", 0.2159, 0.762, 0.763], ["O", 0.8518, 0.1935, 0.6398], ["O", 0.1846, 0.801, 0.641], ["O", 0.51, 0.1706, 0.9222], ["O", 0.8146, 0.7581, 0.8053], ["O", 0.5035, 0.0311, 0.6412], ["Ta", 0.9013, 0.5414, 0.9314], ["O", 0.1492, 0.3182, 0.8018], ["O", 0.1656, 0.2181, 0.6882], ["O", 0.9567, 0.6318, 0.788], ["O", 0.0285, 0.1403, 0.9059], ["O", 0.5119, 0.2017, 0.7474], ["O", 0.1775, 0.2794, 0.8626], ["Nb", 0.8, 0.3629, 0.8456], ["O", 0.0492, 0.0553, 0.8274], ["Ta", 0.057, 0.115, 0.7863], ["O", 0.7312, 0.7653, 0.7473], ["O", 0.2589, 0.9885, 0.7248], ["O", 0.0366, 0.6909, 0.6875], ["Ta", 0.4367, 0.0898, 0.8294], ["O", 0.9441, 0.8921, 0.8731], ["O", 0.6638, 0.6862, 0.8572], ["Ta", 0.117, 0.0805, 0.8668], ["O", 0.9957, 0.0047, 0.9643], ["O", 0.4017, 0.7063, 0.8956], ["Ta", 0.1238, 0.1513, 0.9393], ["O", 0.8268, 0.3493, 0.9128], ["O", 0.1443, 0.9827, 0.7816], ["Ta", 0.1575, 0.4103, 0.8362], ["O", 0.3649, 0.5156, 0.6884], ["Ta", 0.5363, 0.1969, 0.6637], ["O", 0.6096, 0.2107, 0.8545], ["O", 0.3552, 0.8774, 0.9174], ["O", 0.9482, 0.032, 0.752], ["O", 0.6425, 0.6226, 0.6843], ["Ta", 0.4899, 0.6104, 0.8777], ["O", 0.6864, 0.484, 0.7575], ["Nb", 0.8218, 0.6717, 0.7668], ["O", 0.881, 0.8627, 0.6965], ["O", 0.8736, 0.1112, 0.6987], ["O", 0.9671, 0.7353, 0.7363], ["O", 0.8141, 0.3108, 0.749], ["O", 0.3263, 0.894, 0.8206], ["Ta", 0.3303, 0.015, 0.9357], ["O", 0.0694, 0.42, 0.68], ["O", 0.6456, 0.8034, 0.9634], ["O", 0.3104, 0.1618, 0.9645], ["O", 0.3625, 0.6967, 0.962], ["O", 0.6429, 0.8147, 0.64], ["Ta", 0.8456, 0.6844, 0.6829], ["O", 0.8158, 0.1697, 0.9644], ["O", 0.4647, 0.2966, 0.6896], ["Ta", 0.3362, 0.3472, 0.6696], ["O", 0.402, 0.1851, 0.7997], ["O", 0.646, 0.01, 0.9186], ["O", 0.7434, 0.5579, 0.913], ["O", 0.3571, 0.5355, 0.8464], ["Ta", 0.6902, 0.191, 0.9354], ["Ta", 0.3132, 0.1183, 0.7597], ["Ta", 0.6841, 0.3408, 0.728], ["O", 0.6677, 0.3401, 0.639], ["O", 0.16, 0.3156, 0.963], ["O", 0.842, 0.6761, 0.6415], ["O", 0.9706, 0.3563, 0.8545], ["O", 0.0552, 0.782, 0.8358], ["O", 0.7776, 0.4962, 0.7014], ["Ta", 0.1648, 0.7875, 0.7251], ["O", 0.6831, 0.3306, 0.9649], ["Nb", 0.6408, 0.6165, 0.9358], ["Ta", 0.7416, 0.1548, 0.7795], ["O", 0.5819, 0.0728, 0.8037], ["O", 0.185, 0.3375, 0.6387], ["Ta", 0.1494, 0.6178, 0.6661], ["O", 0.3556, 0.1885, 0.6407], ["O", 0.2074, 0.0606, 0.9126], ["O", 0.8809, 0.1281, 0.7972], ["O", 0.7975, 0.3394, 0.8068], ["Ta", 0.9975, 0.2127, 0.6683], ["Ta", 0.494, 0.8218, 0.9303], ["O", 0.5002, 0.0082, 0.9648], ["O", 0.9986, 0.5152, 0.9648], ["Ta", 0.1444, 0.7345, 0.8048], ["O", 0.2703, 0.7236, 0.7012], ["O", 0.4813, 0.497, 0.6393], ["O", 0.8206, 0.6511, 0.9632], ["O", 0.9995, 0.0525, 0.642], ["O", 0.6427, 0.1968, 0.6958], ["O", 0.5085, 0.4971, 0.9652], ["O", 0.4744, 0.4833, 0.9073], ["O", 0.1571, 0.5815, 0.8201], ["O", 0.041, 0.6631, 0.9095], ["Ta", 0.7824, 0.9381, 0.7246], ["O", 0.1917, 0.8709, 0.9642], ["O", 0.0024, 0.5152, 0.6369], ["O", 0.8133, 0.542, 0.8524], ["O", 0.5976, 0.8361, 0.7003], ["O", 0.293, 0.085, 0.8571], ["O", 0.6874, 0.0137, 0.7499], ["Ta", 0.8621, 0.7407, 0.8444], ["O", 0.333, 0.6608, 0.6423], ["O", 0.2314, 0.2313, 0.7582], ["O", 0.6322, 0.7561, 0.9119]]}, "structure_after_r2scan": {"lattice_angstrom": [[9.228, 5.328, 0.0], [-9.228, 5.328, 0.0], [0.0, 0.0, 45.371]], "sites_fractional": [["Si", 0.0, 0.5007, 0.6016], ["Si", 0.1695, 0.8264, 0.6065], ["Si", 0.9998, 0.0081, 0.6069], ["Si", 0.1708, 0.3345, 0.6025], ["Si", 0.3325, 0.6651, 0.6042], ["Si", 0.3343, 0.167, 0.6035], ["Si", 0.4987, 0.4994, 0.6033], ["Si", 0.6639, 0.8309, 0.6044], ["Si", 0.4996, 0.0024, 0.6041], ["Si", 0.6687, 0.3359, 0.6022], ["Si", 0.836, 0.6689, 0.6054], ["Si", 0.8353, 0.1697, 0.6039], ["C", 0.1684, 0.6652, 0.589], ["C", 0.3318, 0.9986, 0.5911], ["C", 0.168, 0.1664, 0.5901], ["C", 0.335, 0.5021, 0.5894], ["C", 0.4987, 0.8344, 0.5912], ["C", 0.5006, 0.3339, 0.5897], ["C", 0.6681, 0.6663, 0.5909], ["C", 0.8308, 0.9992, 0.5911], ["C", 0.6677, 0.1678, 0.5901], ["C", 0.8333, 0.5025, 0.5897], ["C", 0.0035, 0.8377, 0.5934], ["C", 0.0023, 0.3336, 0.5895], ["Si", 0.1675, 0.6667, 0.5482], ["Si", 0.3323, 0.9991, 0.549], ["Si", 0.1666, 0.1658, 0.5486], ["Si", 0.3333, 0.5006, 0.5482], ["Si", 0.4994, 0.8335, 0.5489], ["Si", 0.4999, 0.3334, 0.5483], ["Si", 0.6673, 0.6665, 0.5489], ["Si", 0.8328, 0.9995, 0.5491], ["Si", 0.6668, 0.1664, 0.5485], ["Si", 0.833, 0.5008, 0.5483], ["Si", 0.001, 0.8347, 0.55], ["Si", 0.0007, 0.3332, 0.5482], ["C", 0.1667, 0.5, 0.5348], ["C", 0.3333, 0.8333, 0.5348], ["C", 0.1667, 1.0, 0.5348], ["C", 0.3333, 0.3333, 0.5348], ["C", 0.5, 0.6667, 0.5348], ["C", 0.5, 0.1667, 0.5348], ["C", 0.6667, 0.5, 0.5348], ["C", 0.8333, 0.8333, 0.5348], ["C", 0.6667, 1.0, 0.5348], ["C", 0.8333, 0.3333, 0.5348], ["C", 0.0, 0.6667, 0.5348], ["C", 0.0, 0.1667, 0.5348], ["Si", 0.1667, 0.5, 0.493], ["Si", 0.3333, 0.8333, 0.493], ["Si", 0.1667, 1.0, 0.493], ["Si", 0.3333, 0.3333, 0.493], ["Si", 0.5, 0.6667, 0.493], ["Si", 0.5, 0.1667, 0.493], ["Si", 0.6667, 0.5, 0.493], ["Si", 0.8333, 0.8333, 0.493], ["Si", 0.6667, 1.0, 0.493], ["Si", 0.8333, 0.3333, 0.493], ["Si", 0.0, 0.6667, 0.493], ["Si", 0.0, 0.1667, 0.493], ["C", 0.1667, 0.6667, 0.4791], ["C", 0.3333, 0.0, 0.4791], ["C", 0.1667, 0.1667, 0.4791], ["C", 0.3333, 0.5, 0.4791], ["C", 0.5, 0.8333, 0.4791], ["C", 0.5, 0.3333, 0.4791], ["C", 0.6667, 0.6667, 0.4791], ["C", 0.8333, 0.0, 0.4791], ["C", 0.6667, 0.1667, 0.4791], ["C", 0.8333, 0.5, 0.4791], ["C", 0.0, 0.8333, 0.4791], ["C", 0.0, 0.3333, 0.4791], ["Si", 0.1667, 0.6667, 0.4375], ["Si", 0.3333, 0.0, 0.4375], ["Si", 0.1667, 0.1667, 0.4375], ["Si", 0.3333, 0.5, 0.4375], ["Si", 0.5, 0.8333, 0.4375], ["Si", 0.5, 0.3333, 0.4375], ["Si", 0.6667, 0.6667, 0.4375], ["Si", 0.8333, 0.0, 0.4375], ["Si", 0.6667, 0.1667, 0.4375], ["Si", 0.8333, 0.5, 0.4375], ["Si", 0.0, 0.8333, 0.4375], ["Si", 0.0, 0.3333, 0.4375], ["C", 1.0, 0.5, 0.4238], ["C", 0.1667, 0.8333, 0.4238], ["C", 0.0, 0.0, 0.4238], ["C", 0.1667, 0.3333, 0.4238], ["C", 0.3333, 0.6667, 0.4238], ["C", 0.3333, 0.1667, 0.4238], ["C", 0.5, 0.5, 0.4238], ["C", 0.6667, 0.8333, 0.4238], ["C", 0.5, 1.0, 0.4238], ["C", 0.6667, 0.3333, 0.4238], ["C", 0.8333, 0.6667, 0.4238], ["C", 0.8333, 0.1667, 0.4238], ["Si", 1.0, 0.5, 0.382], ["Si", 0.1667, 0.8333, 0.382], ["Si", 0.0, 0.0, 0.382], ["Si", 0.1667, 0.3333, 0.382], ["Si", 0.3333, 0.6667, 0.382], ["Si", 0.3333, 0.1667, 0.382], ["Si", 0.5, 0.5, 0.382], ["Si", 0.6667, 0.8333, 0.382], ["Si", 0.5, 1.0, 0.382], ["Si", 0.6667, 0.3333, 0.382], ["Si", 0.8333, 0.6667, 0.382], ["Si", 0.8333, 0.1667, 0.382], ["C", 0.1667, 0.6667, 0.3681], ["C", 0.3333, 0.0, 0.3681], ["C", 0.1667, 0.1667, 0.3681], ["C", 0.3333, 0.5, 0.3681], ["C", 0.5, 0.8333, 0.3681], ["C", 0.5, 0.3333, 0.3681], ["C", 0.6667, 0.6667, 0.3681], ["C", 0.8333, 0.0, 0.3681], ["C", 0.6667, 0.1667, 0.3681], ["C", 0.8333, 0.5, 0.3681], ["C", 0.0, 0.8333, 0.3681], ["C", 0.0, 0.3333, 0.3681], ["H", 0.1667, 0.6667, 0.3445], ["H", 0.3333, 0.0, 0.3445], ["H", 0.1667, 0.1667, 0.3445], ["H", 0.3333, 0.5, 0.3445], ["H", 0.5, 0.8333, 0.3445], ["H", 0.5, 0.3333, 0.3445], ["H", 0.6667, 0.6667, 0.3445], ["H", 0.8333, 0.0, 0.3445], ["H", 0.6667, 0.1667, 0.3445], ["H", 0.8333, 0.5, 0.3445], ["H", 0.0, 0.8333, 0.3445], ["H", 0.0, 0.3333, 0.3445], ["Si", 0.9997, 0.5012, 0.0], ["Si", 0.1695, 0.8365, 0.9996], ["Si", 0.9959, 0.9967, 0.0011], ["Si", 0.1639, 0.3306, 0.9991], ["Si", 0.3362, 0.6708, 0.9981], ["Si", 0.3287, 0.1652, 0.0007], ["Si", 0.4996, 0.4975, 0.0009], ["Si", 0.6619, 0.8274, 0.9992], ["Si", 0.4995, 0.0009, 0.0014], ["Si", 0.6682, 0.3316, 0.0003], ["Si", 0.8314, 0.6626, 0.0001], ["Si", 0.8292, 0.1653, 0.9999], ["C", 0.1684, 0.6681, 0.0128], ["C", 0.3333, 0.0015, 0.0145], ["C", 0.1631, 0.1652, 0.0143], ["C", 0.3316, 0.4997, 0.0121], ["C", 0.5001, 0.8337, 0.0138], ["C", 0.4987, 0.3306, 0.0134], ["C", 0.6664, 0.6649, 0.0141], ["C", 0.8293, 0.997, 0.013], ["C", 0.6655, 0.1658, 0.0148], ["C", 0.8329, 0.4991, 0.0143], ["C", 0.9988, 0.8309, 0.0131], ["C", 0.999, 0.3327, 0.0129], ["Si", 0.1675, 0.6671, 0.0549], ["Si", 0.3334, 0.0003, 0.0557], ["Si", 0.166, 0.1665, 0.0557], ["Si", 0.3325, 0.5001, 0.0548], ["Si", 0.5, 0.8333, 0.0554], ["Si", 0.4998, 0.3324, 0.0554], ["Si", 0.6669, 0.6665, 0.0555], ["Si", 0.832, 0.9992, 0.0552], ["Si", 0.6665, 0.1665, 0.0558], ["Si", 0.8331, 0.4998, 0.0556], ["Si", 0.9997, 0.8325, 0.0552], ["Si", 0.9999, 0.3332, 0.055], ["C", 0.1667, 0.5, 0.0692], ["C", 0.3333, 0.8333, 0.0692], ["C", 0.1667, 1.0, 0.0692], ["C", 0.3333, 0.3333, 0.0692], ["C", 0.5, 0.6667, 0.0692], ["C", 0.5, 0.1667, 0.0692], ["C", 0.6667, 0.5, 0.0692], ["C", 0.8333, 0.8333, 0.0692], ["C", 0.6667, 1.0, 0.0692], ["C", 0.8333, 0.3333, 0.0692], ["C", 0.0, 0.6667, 0.0692], ["C", 0.0, 0.1667, 0.0692], ["Si", 0.1667, 0.5, 0.111], ["Si", 0.3333, 0.8333, 0.111], ["Si", 0.1667, 1.0, 0.111], ["Si", 0.3333, 0.3333, 0.111], ["Si", 0.5, 0.6667, 0.111], ["Si", 0.5, 0.1667, 0.111], ["Si", 0.6667, 0.5, 0.111], ["Si", 0.8333, 0.8333, 0.111], ["Si", 0.6667, 1.0, 0.111], ["Si", 0.8333, 0.3333, 0.111], ["Si", 0.0, 0.6667, 0.111], ["Si", 0.0, 0.1667, 0.111], ["C", 0.1667, 0.6667, 0.1249], ["C", 0.3333, 0.0, 0.1249], ["C", 0.1667, 0.1667, 0.1249], ["C", 0.3333, 0.5, 0.1249], ["C", 0.5, 0.8333, 0.1249], ["C", 0.5, 0.3333, 0.1249], ["C", 0.6667, 0.6667, 0.1249], ["C", 0.8333, 0.0, 0.1249], ["C", 0.6667, 0.1667, 0.1249], ["C", 0.8333, 0.5, 0.1249], ["C", 0.0, 0.8333, 0.1249], ["C", 0.0, 0.3333, 0.1249], ["Si", 0.1667, 0.6667, 0.1665], ["Si", 0.3333, 0.0, 0.1665], ["Si", 0.1667, 0.1667, 0.1665], ["Si", 0.3333, 0.5, 0.1665], ["Si", 0.5, 0.8333, 0.1665], ["Si", 0.5, 0.3333, 0.1665], ["Si", 0.6667, 0.6667, 0.1665], ["Si", 0.8333, 0.0, 0.1665], ["Si", 0.6667, 0.1667, 0.1665], ["Si", 0.8333, 0.5, 0.1665], ["Si", 0.0, 0.8333, 0.1665], ["Si", 0.0, 0.3333, 0.1665], ["C", 1.0, 0.5, 0.1802], ["C", 0.1667, 0.8333, 0.1802], ["C", 0.0, 0.0, 0.1802], ["C", 0.1667, 0.3333, 0.1802], ["C", 0.3333, 0.6667, 0.1802], ["C", 0.3333, 0.1667, 0.1802], ["C", 0.5, 0.5, 0.1802], ["C", 0.6667, 0.8333, 0.1802], ["C", 0.5, 1.0, 0.1802], ["C", 0.6667, 0.3333, 0.1802], ["C", 0.8333, 0.6667, 0.1802], ["C", 0.8333, 0.1667, 0.1802], ["Si", 1.0, 0.5, 0.222], ["Si", 0.1667, 0.8333, 0.222], ["Si", 0.0, 0.0, 0.222], ["Si", 0.1667, 0.3333, 0.222], ["Si", 0.3333, 0.6667, 0.222], ["Si", 0.3333, 0.1667, 0.222], ["Si", 0.5, 0.5, 0.222], ["Si", 0.6667, 0.8333, 0.222], ["Si", 0.5, 1.0, 0.222], ["Si", 0.6667, 0.3333, 0.222], ["Si", 0.8333, 0.6667, 0.222], ["Si", 0.8333, 0.1667, 0.222], ["C", 0.1667, 0.6667, 0.2359], ["C", 0.3333, 0.0, 0.2359], ["C", 0.1667, 0.1667, 0.2359], ["C", 0.3333, 0.5, 0.2359], ["C", 0.5, 0.8333, 0.2359], ["C", 0.5, 0.3333, 0.2359], ["C", 0.6667, 0.6667, 0.2359], ["C", 0.8333, 0.0, 0.2359], ["C", 0.6667, 0.1667, 0.2359], ["C", 0.8333, 0.5, 0.2359], ["C", 0.0, 0.8333, 0.2359], ["C", 0.0, 0.3333, 0.2359], ["H", 0.1667, 0.6667, 0.2595], ["H", 0.3333, 0.0, 0.2595], ["H", 0.1667, 0.1667, 0.2595], ["H", 0.3333, 0.5, 0.2595], ["H", 0.5, 0.8333, 0.2595], ["H", 0.5, 0.3333, 0.2595], ["H", 0.6667, 0.6667, 0.2595], ["H", 0.8333, 0.0, 0.2595], ["H", 0.6667, 0.1667, 0.2595], ["H", 0.8333, 0.5, 0.2595], ["H", 0.0, 0.8333, 0.2595], ["H", 0.0, 0.3333, 0.2595], ["Ta", 0.5248, 0.6819, 0.6716], ["O", 0.2086, 0.7405, 0.7638], ["O", 0.8503, 0.1882, 0.6397], ["O", 0.1846, 0.7949, 0.6409], ["O", 0.5059, 0.1637, 0.9216], ["O", 0.8056, 0.7252, 0.8068], ["O", 0.5012, 0.0241, 0.6406], ["Ta", 0.9014, 0.5339, 0.9307], ["O", 0.1406, 0.2895, 0.8042], ["O", 0.1628, 0.2075, 0.6878], ["O", 0.9486, 0.6033, 0.7869], ["O", 0.0168, 0.1168, 0.9063], ["O", 0.5005, 0.1831, 0.7476], ["O", 0.1756, 0.2498, 0.8636], ["Nb", 0.789, 0.3294, 0.8485], ["O", 0.0359, 0.0255, 0.829], ["Ta", 0.0479, 0.0906, 0.7877], ["O", 0.736, 0.7539, 0.7482], ["O", 0.2475, 0.9673, 0.7259], ["O", 0.0341, 0.6784, 0.6873], ["Ta", 0.4248, 0.051, 0.831], ["O", 0.938, 0.8592, 0.875], ["O", 0.6543, 0.6716, 0.8568], ["Ta", 0.1067, 0.0487, 0.8683], ["O", 0.9919, 0.9969, 0.9643], ["O", 0.3922, 0.689, 0.8975], ["Ta", 0.1194, 0.1429, 0.9395], ["O", 0.8186, 0.3403, 0.9119], ["O", 0.1279, 0.9561, 0.7821], ["Ta", 0.1464, 0.3796, 0.8389], ["O", 0.3605, 0.5063, 0.6878], ["Ta", 0.5327, 0.1874, 0.6633], ["O", 0.6, 0.1715, 0.8555], ["O", 0.3549, 0.8727, 0.9166], ["O", 0.9475, 0.0246, 0.7517], ["O", 0.6387, 0.6075, 0.6845], ["Ta", 0.485, 0.5982, 0.8789], ["O", 0.6743, 0.4643, 0.7573], ["Nb", 0.8133, 0.649, 0.7673], ["O", 0.8785, 0.8464, 0.6969], ["O", 0.8694, 0.0955, 0.6982], ["O", 0.957, 0.7083, 0.7361], ["O", 0.801, 0.2872, 0.7502], ["O", 0.3169, 0.8558, 0.8219], ["Ta", 0.328, 0.0067, 0.936], ["O", 0.0652, 0.4087, 0.6793], ["O", 0.6438, 0.8004, 0.9631], ["O", 0.3064, 0.155, 0.9642], ["O", 0.3586, 0.6927, 0.9621], ["O", 0.6401, 0.8076, 0.6401], ["Ta", 0.8411, 0.667, 0.6835], ["O", 0.8124, 0.1636, 0.9642], ["O", 0.4613, 0.2866, 0.6895], ["Ta", 0.333, 0.3368, 0.6693], ["O", 0.3901, 0.1481, 0.8017], ["O", 0.6407, 0.0024, 0.9184], ["O", 0.7541, 0.5675, 0.9123], ["O", 0.3422, 0.514, 0.8493], ["Ta", 0.6844, 0.1829, 0.9357], ["Ta", 0.304, 0.0929, 0.7615], ["Ta", 0.6748, 0.3209, 0.7284], ["O", 0.6648, 0.3326, 0.6392], ["O", 0.156, 0.3091, 0.9626], ["O", 0.8399, 0.6674, 0.6418], ["O", 0.9608, 0.3237, 0.8573], ["O", 0.0408, 0.7469, 0.8357], ["O", 0.7723, 0.4766, 0.7017], ["Ta", 0.1574, 0.7672, 0.726], ["O", 0.6816, 0.3267, 0.9644], ["Nb", 0.6453, 0.6156, 0.9364], ["Ta", 0.7325, 0.1302, 0.7803], ["O", 0.5695, 0.0428, 0.8034], ["O", 0.1828, 0.3304, 0.6386], ["Ta", 0.1483, 0.6088, 0.6658], ["O", 0.3541, 0.1832, 0.6403], ["O", 0.2023, 0.0487, 0.913], ["O", 0.8679, 0.0974, 0.7982], ["O", 0.7895, 0.3089, 0.8096], ["Ta", 0.9937, 0.202, 0.6679], ["Ta", 0.4901, 0.8129, 0.9306], ["O", 0.4982, 0.0066, 0.9647], ["O", 0.9974, 0.51, 0.9644], ["Ta", 0.1321, 0.6994, 0.8054], ["O", 0.266, 0.7097, 0.7015], ["O", 0.4802, 0.4921, 0.6393], ["O", 0.822, 0.6496, 0.9633], ["O", 0.9967, 0.0455, 0.6418], ["O", 0.6346, 0.1812, 0.6957], ["O", 0.5095, 0.4953, 0.9649], ["O", 0.4809, 0.4744, 0.9076], ["O", 0.1379, 0.5422, 0.8199], ["O", 0.0429, 0.6444, 0.9079], ["Ta", 0.7826, 0.9248, 0.7245], ["O", 0.189, 0.8621, 0.9641], ["O", 0.0003, 0.5097, 0.6369], ["O", 0.7949, 0.5073, 0.8536], ["O", 0.5985, 0.822, 0.7005], ["O", 0.2793, 0.0473, 0.8577], ["O", 0.6819, 0.9931, 0.75], ["Ta", 0.8494, 0.7077, 0.8462], ["O", 0.3298, 0.6534, 0.6417], ["O", 0.2281, 0.2099, 0.7606], ["O", 0.6303, 0.7497, 0.9116]]}, "definitions": "The barrier for holes is the channel's valence edge less the insulator's, and that for electrons is the insulator's conduction edge less the channel's. By our own rule, the glass's valence edge passes over one filled level for every 20 anions, which in oxides usually puts it 0.2 to 0.7 eV under the highest, and with nitrogen can put it further. Its conduction edge passes over up to as many empty levels that are spread over fewer than ten atoms.", "run_times": ["r²SCAN and HSE06 on the channel's crystal (8 atoms): 8 s on 16 vCPUs (Intel Xeon).", "melt, quench and vibrations of the glass with PET-MAD, 6 runs (98 atoms): 965 to 2,458 s each on 4 vCPUs (AMD EPYC, Intel Xeon).", "r²SCAN relaxation of the glass in the DFT code, 6 runs (98 atoms): 195 to 579 s each on 16 vCPUs (AMD EPYC, Intel Xeon).", "levels of the glass in the DFT code, once with HSE06 and twice with dielectric-dependent PBE0, 6 runs (98 atoms): 255 to 442 s each on 16 vCPUs (AMD EPYC, Intel Xeon).", "melt and quench of the insulator on the channel with PET-MAD, 10 runs (271 atoms): 1,067 to 1,837 s each on 16 vCPUs (AMD EPYC).", "r²SCAN relaxation of the stack in the DFT code, 10 runs (367 atoms): 214 to 803 s each on 16 vCPUs (AMD EPYC, Intel Xeon)."]}